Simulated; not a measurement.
{"formula": "Ca2YPd9", "space_group": "P4/mmm", "property": "relaxed structure and formation energy", "method": {"name": "r²SCAN", "program": "dft", "known_error": "On alloys and other crystals with few anions or none in our tests, it missed measured formation enthalpies by 0.05 eV per atom and volumes by 1.5% on average. Its competing phases and elements may have used any of our builds. Put on one zero, their energies agreed within 0.13 meV per atom in nine of ten, but about one magnetic run in fifty ended in another state."}, "notes": ["A learned potential took the relaxation's first steps, and DFT finished it. No distortion of lower symmetry was looked for, except any that an order of spins or orbitals brings, so the crystal may be unstable against one.", "The hull is built from a list of measured and predicted phases of these elements, in the same method. Most of those were relaxed by a learned potential and then loosely by DFT, which in a few left the potential's cell as it was.", "In our tests the cohesive energies of 22 transition metals missed by 0.4 eV per atom on average, and a compound carries its elements' errors in proportion.", "The states at the Fermi level are averaged over about 0.1 eV.", "A label such as Pd1 counts that element's sites, in the structure's order.", "The formation energy is relative to fcc Ca, hcp Y (ferromagnetic in r²SCAN, unlike the real metal; the moments lower that metal by about 40 meV per Y atom) and fcc Pd (ferromagnetic in r²SCAN, unlike the real metal; the moments lower that metal by about 10 meV per Pd atom).", "Our list of phases has no other structure of this formula, so none was compared."], "values": {"formation_energy_eV_per_atom": -0.641, "energy_above_hull_meV_per_atom": 34, "cohesive_energy_eV_per_atom": 4.41, "band_gap_eV": 0.0, "states_at_fermi_level_per_eV_per_atom": 0.64, "unenhanced_sommerfeld_coefficient_mJ_per_K2_per_mol_of_atoms": 1.51, "density_g_per_cm3": 9.1, "volume_Å3_per_atom": 17.14, "magnetic_order": "none", "dimensions_of_bonding": 3, "is_polar": false, "nearest_neighbours_Å": {"Pd–Pd": 2.88, "Y–Pd": 2.88, "Ca–Pd": 2.89}, "neighbours": {"Ca": "12 Pd (4 at 2.89, 4 at 2.90 and 4 at 2.91 Å) [cuboctahedron]", "Y": "12 Pd (8 at 2.88 and 4 at 2.90 Å) [cuboctahedron]", "Pd1": "8 Pd at 2.88 Å and 4 Y at 2.90 Å [cuboctahedron]", "Pd2": "4 Ca at 2.89 Å and 8 Pd at 2.90 Å [cuboctahedron]", "Pd3": "8 Pd at 2.90 Å and 4 Ca at 2.90 Å [cuboctahedron]", "Pd4": "2 Y at 2.88 Å, 8 Pd (2 at 2.88 and 6 at 2.90 Å) and 2 Ca at 2.91 Å [cuboctahedron]"}, "lowest_mixture_of_other_formulas": [{"formula": "CaPd3", "space_group": "R-3m", "share_of_atoms": 0.667, "formation_energy_eV_per_atom": -0.571, "structure_is_by_analogy": true}, {"formula": "YPd3", "space_group": "Pm-3m", "share_of_atoms": 0.333, "formation_energy_eV_per_atom": -0.883, "structure_is_from": "the Materials Project"}], "energy_above_that_mixture_meV_per_atom": 34}, "structure": {"cell": {"a": 4.096, "c": 12.255}, "sites": [["Ca", "2g", 0, 0, 0.3336], ["Y", "1a", 0, 0, 0], ["Pd", "1c", 0.5, 0.5, 0], ["Pd", "2e", 0, 0.5, 0.5], ["Pd", "2h", 0.5, 0.5, 0.333], ["Pd", "4i", 0, 0.5, 0.1649]], "relaxed_in": "r²SCAN", "before_relaxation": {"source": "a calculated one from the Alexandria database", "space_group": "P4/mmm", "cell": {"a": 4.139, "c": 12.358}, "sites": [["Ca", "2g", 0, 0, 0.3337], ["Y", "1a", 0, 0, 0], ["Pd", "1c", 0.5, 0.5, 0], ["Pd", "2e", 0, 0.5, 0.5], ["Pd", "2h", 0.5, 0.5, 0.333], ["Pd", "4i", 0, 0.5, 0.1648]]}}, "notes_on_the_results": {"notes": ["No lower state came from starting with parallel spins."]}, "run_times": {"relaxation_and_ground_state": ["The learned potential PET-MAD, first guess at the structure, which DFT may not use (12 atoms): 9 s on 4 vCPUs (AMD EPYC).", "r²SCAN single point, 5 runs (12 atoms): from 19 s (144 k-points, spin-polarised, light settings) to 1.7 min (432 k-points) on 4 vCPUs (Intel Xeon), summing to 4.0 min.", "r²SCAN relaxation (12 atoms, 243 k-points, 4 steps): 14 s on 16 vCPUs (Intel Xeon).", "r²SCAN single point with band energies (12 atoms, 256 k-points, bands at 130 k-points): 19 s on 16 vCPUs (Intel Xeon).", "Together these used 25 vCPU-minutes."]}}